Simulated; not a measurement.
{"formula": "NdMnO3", "space_group": "Pnma", "property": "dielectric response", "method": {"name": "PBEsol+U (U = 3.9 eV on Mn) perturbation theory, at 0 K, in its magnetic order", "program": "our DFT code", "known_error": "In our tests of PBEsol on magnetic insulators, nearly all with a U, the electronic permittivity was typically 17% above the measured one (17 crystals, whose mean errors ran from 5 to 40%), and the static one typically 15% off, mostly too high, and at worst by about 43% (19, many measured at room temperature)."}, "notes": ["The remaining notes are on the crystal's structure and ground state.", "Nd is calculated as trivalent, with its 4f electrons held in the core, so their moment and levels are left out. Its PAW file is pslibrary's, regenerated with an added f projector that was set by agreement with VASP.", "In our tests on oxides, the gap in r²SCAN with a U missed measured ones by 0.5 eV on average, and was about as often too wide as too narrow.", "r²SCAN+U can choose the wrong magnetic order, or give one to a crystal that really has none."], "caution": "Some of these results are doubtful; see the notes after them.", "values": {"static_permittivity": null, "electronic_permittivity": null, "ionic_permittivity": null, "refractive_index": null, "principal_refractive_indices": null, "birefringence": null, "reflectance_below_the_gap": null, "electronic_polarisability_Å3_per_formula_unit": null, "static_permittivity_tensor": null, "electronic_permittivity_tensor": null, "born_charges_e": null, "infrared_active_frequencies_cm-1": null, "permittivity_that_each_adds": null, "other_optical_frequencies_cm-1": null, "highest_polar_longitudinal_frequency_cm-1": null}, "structure": {"cell": {"a": 5.852, "b": 7.594, "c": 5.436}, "sites": [["Nd", "4c", 0.071, 0.25, 0.4854], ["Mn", "4a", 0, 0, 0], ["O", "4c", 0.4769, 0.25, 0.5907], ["O", "8d", 0.1838, 0.5456, 0.7145]], "relaxed_in": "r²SCAN+U (U = 1.7 eV on Mn)", "starting_structure": "a measured one from the Crystallography Open Database"}, "ground_state": {"method": "r²SCAN+U", "program": "our DFT code", "energy_above_hull_meV_per_atom": 0, "magnetic_order_without_4f_moments": "ferromagnetic"}, "notes_on_the_results": {"notes": ["In r²SCAN+U the gap is under 0.3 eV, so the crystal was relaxed again in PBEsol+U, with a U of 3.9 eV on Mn. These results are for that crystal, and the structure that is given is the one from which it began. The new cell is 0.8% smaller, and its gap on the k-mesh is 0.20 eV.", "The numbers that follow are only as calculated, and are too unsure to count as results. In PBEsol+U the least direct gap is only 0.22 eV, under our limit of 0.3 eV, below which the response to a field may not be converged.", "Electronic permittivity ε∞, with the ions held: 6.94 along a, 6.70 along b and 7.45 along c, with a mean of 7.03. Well below the gap and above the vibrations, the mean gives a refractive index of 2.651, and the birefringence is 0.141. The least direct gap is only 0.22 eV in PBEsol+U, whose gaps are usually too narrow, so the electronic permittivity and the figures that grow with it may be too large. In our tests r²SCAN's ε∞ was 7% above measurement in GaAs, but 29% in Cu₂O, whose band edge has d states.", "Born charges in e, as means over directions: Nd +4.01 (principal values +3.72, +3.86 and +4.46), Mn +3.26 (principal values +2.68, +3.42 and +3.67), O1 −2.37 (principal values −3.21, −2.08 and −1.83), O2 −2.45 (principal values −3.10, −2.22 and −2.02).", "Static permittivity, with the ions free and the cell held: 17.6 along a, 17.4 along b and 22.4 along c, with a mean of 19.1. Of the 12.1 that the ions add to the mean permittivity, 1.79 comes from the vibration at 185 cm⁻¹ (kinetic energy 39% Nd, 35% Mn and 26% O), 1.64 from that at 258 cm⁻¹ (50% Mn and 42% O) and 1.58 from that at 358 cm⁻¹ (73% O and 26% Mn). The lowest vibration that adds 0.1 or more is at 171 cm⁻¹ (67% Mn, 22% Nd and 12% O), and adds 0.56. The polar vibrations' mean frequency, weighted by what each adds and taken over inverse squares, is 248 cm⁻¹.", "Optical vibrations at Γ, without the longitudinal shift, run from 92 to 589 cm⁻¹, and number 57. The lowest optical vibration's kinetic energy is 85% Nd and 11% Mn, and the highest one's 98% O. With the field that a long polar wave brings, the highest frequency in any direction is 653 cm⁻¹, and that vibration's kinetic energy is 80% O and 19% Mn.", "The remaining notes are on the crystal's structure and ground state.", "The gap depends on the magnetic order: on the k-points of the final runs in r²SCAN+U, an order with opposed spins at +5.6 meV per Mn has a gap about 1.1 eV wider than the given order's."]}, "run_times": {"this_property": ["Our DFT code, PBEsol+U single point, 6 runs (20 atoms, spin-polarised): from 11 s (36 k-points) to 44 s (192 k-points) on 4 vCPUs, summing to 2.4 min.", "Our DFT code, PBEsol+U search for the lowest filling of the orbitals, 2 runs (20 atoms, 18 k-points, spin-polarised, light settings): 7 s each on 4 vCPUs (Intel Xeon 6975P-C).", "Our DFT code, PBEsol+U relaxation (20 atoms, 72 k-points, spin-polarised, 7 steps): 1.9 min on 16 vCPUs (AMD EPYC).", "Our DFT code, PBEsol+U single point with band energies, 2 runs (20 atoms, 160 k-points, spin-polarised): 13 s (bands at 26 k-points) and 38 s (bands at 116 k-points) on 16 vCPUs (AMD EPYC).", "Our DFT code, PBEsol+U DFPT Γ-point phonons, permittivity and Born charges with their ground state (20 atoms, 160 k-points, 640-point k-mesh for the field's response in a reduced basis, spin-polarised): 29 min on 16 vCPUs (AMD EPYC).", "Together these used 8.7 vCPU-hours."]}}